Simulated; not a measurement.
{"formula": "Ba3InSe4Br", "space_group": "I4/mcm", "property": "point defect", "of": {"defect": "Ce on In's site"}, "method": {"name": "r²SCAN+rVV10 supercell at one k-point, searched from several starting structures in PBEsol, corrected for its size, and set against HSE06's band edges", "program": "VASP 6.6.1, with our DFT code for the band edges and the permittivity, and pydefect 0.10.1 for the correction", "known_error": "Levels of a 4f shell weren't checked against measurement, but in r²SCAN Eu's lay 1.1 and 2.9 eV nearer the valence band, in two crystals, than an empirical model of spectra puts them; formation energies were 0.5 eV off for Schottky and Frenkel pairs, nearly all in halides, and a like calculation of neutral oxygen vacancies was 0.8 eV off."}, "notes": ["Charges from +1 to −3 were calculated, in a supercell of 54 atoms whose images lie 9.7 Å apart. There, at one mean-value k-point, away from Γ, VASP relaxed 18 defect structures with PBEsol, and then, with r²SCAN+rVV10, the best at each charge that the defect held. A relaxation stops, often at its first step in the second functional, once it is predicted to gain under 4 meV more in the first or 8 meV in the second, and that gain is counted. One that runs out of steps may have up to 50 meV left. The size correction (after Kumagai and Oba) uses a static permittivity of 16 to 20 by axis.", "Only the nearest neighbours are listed, so longer bonds may be left out.", "The remaining notes are on the crystal's structure and ground state.", "The gap in r²SCAN+rVV10 is typically 20 to 30% too narrow, by our tests."], "caution": "Some of these results are doubtful; see the notes after them.", "structure": {"cell": {"a": 8.663, "c": 14.992}, "sites": [["Ba", "4a", 0, 0, 0.25], ["Ba", "8h", 0.1506, 0.6506, 0], ["In", "4b", 0, 0.5, 0.25], ["Se", "16l", 0.1614, 0.6614, 0.3578], ["Br", "4c", 0, 0, 0]], "relaxed_in": "r²SCAN+rVV10", "starting_structure": "a calculated one from the Open Quantum Materials Database"}, "values": {"stable_charges": null, "transition_levels": null, "formation_energy_with_fermi_level_at_valence_band_top_eV": null, "formation_energy_with_fermi_level_in_mid_gap_eV": null}, "ground_state": {"method": "r²SCAN+rVV10", "program": "our DFT code", "energy_above_hull_meV_per_atom": 0, "magnetic_order": "none"}, "notes_on_the_results": {"notes": ["The band edges are HSE06's, by our DFT code, 3.1 eV apart. Aligned by the mean electrostatic potential, HSE06's valence-band top lies 0.31 eV below r²SCAN+rVV10's, and its conduction-band bottom 0.20 eV above r²SCAN+rVV10's, whose gap is 2.64 eV with the supercell's settings. Unless it is said below, a deep level stays put while those edges move, so its depth changes by that edge's shift.", "The defect's levels aren't settled, since at a charge of −3 the whole cell rearranged. Started from the same rearrangement, the perfect supercell gains nothing that matters in PBEsol, so the rearrangement is the defect's own, and reaches too far for this cell.", "The study goes on without counting those runs of the defect, so none of the numbers below is settled. That leaves no calculated state at a charge of −3, though one there may be stable. It may lie far lower, so any formation energy below may be far too high, and any charge beyond those that were calculated is a guess. As the Fermi level rises through the gap, the defect's charge goes from +1 to 0. (+1/0) lies 1.13 eV above the valence-band top and 2.02 eV below the conduction-band bottom. A missing state could only deepen the donor level.", "At a charge of +1, it has 4 Se at 2.64 to 2.71 Å, where In had 4 Se at 2.55 Å, and lies 0.4 Å off the site. At a charge of 0, with one unpaired electron and 95% of the atoms' spin on one Ce, it has 4 Se at 2.74 Å, where In had 4 Se at 2.55 Å.", "Formation energy, not settled: 1.66 eV with the Fermi level in mid-gap (0.53 eV at the valence-band top and 1.66 eV at the conduction-band bottom), under the conditions of growth that favour the defect most, with chemical potentials, counted from the elements at 0 K, of −3.60 eV for Ce and 0.00 eV for In, in equilibrium with solid BaBr₂ from the Materials Project, solid BaSe from the Materials Project and solid Ba₂CeInSe₅ from Alexandria.", "At a charge of +1 the defect can capture an electron from the conduction-band bottom, which frees 2.02 eV. Its luminescence isn't settled, since its levels aren't, so these numbers are only for information. The atoms then move, by 7.5 amu^½ Å in mass-weighted distance, and give 0.49 eV to phonons, so the emission peaks at 1.52 eV. Of that relaxation, 0.20 eV is the correction for the cell's size, mostly for the ions' polarisation beyond it. The motion and its forces are only those within the cell. By the forces that set off that motion, the phonons' mean energy is 22 meV, and so the Huang–Rhys factor is 23. That makes the band 0.24 eV wide at half its height in the cold, and 0.39 eV at 300 K. The two states' parabolas cross 1.2 eV up, which is the classical barrier to capture without light. Any error in HSE06's gap passes into these energies.", "At a charge of −3 at least one starting structure didn't settle, or rearranged the whole cell, and is left out. Where Ce has a partly filled d or f shell, its levels are less sure, since r²SCAN misplaces such a shell. Spin–orbit coupling is left out, though it is strong in the f shell of Ce.", "These further numbers aren't settled. A state at a charge of −3 isn't counted, since the whole cell rearranged. If it is counted, then by r²SCAN+rVV10's own states, at +1, 0, −1 and −3, (0/−3) lies 0.01 eV below the conduction-band bottom."]}, "run_times": {"this_property": ["Our DFT code, r²SCAN single point, 2 runs (18 atoms): 13 s (16 k-points) and 21 s (75 k-points) on 4 vCPUs (AMD EPYC).", "Our DFT code, r²SCAN single point with band energies (18 atoms, 16 k-points, bands at 37 k-points): 15 s on 16 vCPUs (AMD EPYC).", "Our DFT code, r²SCAN single point with band energies, 2 runs (18 atoms, 16 k-points): 19 s (bands at 6 k-points) and 26 s (bands at 13 k-points) on 4 vCPUs (AMD EPYC).", "Our DFT code, HSE06 single point with band energies (18 atoms, 16 k-points, bands at 2 k-points): 2.0 min on 16 vCPUs (Intel Xeon).", "Our DFT code, r²SCAN single point with band energies (18 atoms, 32 k-points, bands at 4 k-points): 9 s on 4 vCPUs (AMD EPYC).", "Our DFT code, r²SCAN DFPT Γ-point phonons, permittivity and Born charges with their ground state (18 atoms, 32 k-points, further k-points of its own for the field's response): 92 s on 16 vCPUs (Intel Xeon).", "pydefect, finite-size charge corrections, 17 runs: 2 to 3 s each on 4 vCPUs, summing to 40 s.", "Its runs, timed or not, include those on the perfect crystal, and any on an element, but not those behind its hull of competing phases."]}}